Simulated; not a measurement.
{"formula": "Ca3La2Sb3O14", "space_group": "C2/m", "property": "Bader charges", "method": {"name": "r²SCAN, with Bader's analysis of the density", "program": "our DFT code", "known_error": "In our tests on over 100 crystals, our DFT code's and VASP's mean charges of an element differed by 0.01 e in the median, and by about 0.3 e at most, in perchlorates, where our DFT code's match a calculation with all the electrons."}, "notes": ["Sites are numbered by element in the order of the structure's list, and are given only where an element's atoms differ by 0.05 e or more.", "A Bader charge is not an oxidation state: in a salt it's usually smaller, and in an alloy it also counts how the atoms share the space.", "Our own script averages the atoms' charges, and gives any maximum of the density on a bond between two like atoms of a non-metal or metalloid to those atoms.", "Electrons between the atoms, as in an electride, count as an atom's unless the density has a maximum there.", "The values leave out spin–orbit coupling.", "The remaining notes are on the crystal's structure and ground state.", "Without a U, r²SCAN can turn an insulating oxide or halide with moments into a metal.", "r²SCAN can give a metal moments that are too large, or that the real one lacks, and can choose the wrong order."], "caution": "The crystal's structure or ground state is in some doubt; see the notes after the results.", "structure": {"cell": {"a": 12.985, "b": 7.565, "c": 7.495, "beta": 125.04}, "sites": [["Ca", "2a", 0, 0, 0], ["Ca", "2b", 0, 0.5, 0], ["Ca", "2c", 0, 0, 0.5], ["La", "4f", 0.25, 0.25, 0.5], ["Sb", "2d", 0, 0.5, 0.5], ["Sb", "4e", 0.25, 0.25, 0], ["O", "4i", 0.1225, 0, 0.3785], ["O", "4i", 0.1917, 0, 0.906], ["O", "4i", 0.4078, 0, 0.634], ["O", "8j", 0.1151, 0.3006, 0.6838], ["O", "8j", 0.1355, 0.2628, 0.0874]], "relaxed_in": "r²SCAN", "starting_structure": "a calculated one from the Materials Project"}, "values": {"mean_charges_e": {"Ca": 1.62, "La": 2.18, "Sb": 3.08, "O": -1.32}, "charges_of_unlike_sites_e": {"O1": -1.28, "O2": -1.29, "O3": -1.35, "O4": -1.34, "O5": -1.31}, "mean_basin_volumes_Å3": {"Ca": 11.8, "La": 18.2, "Sb": 9.0, "O": 14.5}}, "ground_state": {"method": "r²SCAN", "program": "our DFT code", "energy_above_hull_meV_per_atom": 47, "magnetic_order": "ferromagnetic", "kind_of_order_is_decided_in_this_method": false}, "notes_on_the_results": {"notes": ["The remaining notes are on the crystal's structure and ground state.", "The magnetic order is undecided, since the lowest states are too close to rank with confidence.", "The ground state's Fermi level lies about 0.3 eV below a gap of about 3.1 eV, with 1 hole between them for every 22 atoms. A functional without exact exchange, or a high symmetry, can spread out a carrier that the real crystal traps."]}, "run_times": {"this_property": ["Our DFT code, r²SCAN single point with Bader charges (22 atoms, 384 k-points, spin-polarised): 2.2 min on 16 vCPUs (AMD EPYC)."]}}